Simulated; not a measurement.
{"formula": "InSb", "space_group": "F-43m", "property": "relaxed structure and ground state", "method": {"name": "r²SCAN", "program": "VASP 6.6.1", "in_general": "The crystal is relaxed with density functional theory in VASP, a plane-wave PAW code, using r²SCAN, a meta-GGA functional, with spin. DFT starts from a learned potential's guess (PET-MAD or PET-OMat) where that lies near the starting structure, and from the starting structure too where the guess goes far. A few collinear magnetic orders are tried wherever a moment survives, and the relaxation keeps the starting symmetry unless such an order lowers it. All this is at 0 K, for perfectly ordered crystals, without zero-point energy, spin–orbit coupling, a Hubbard U or long-range dispersion forces. VASP gives the energies, forces and stresses, and our own optimiser moves the atoms and the cell, with the stress corrected for the finite cutoff."}, "values": {"volume_Å3_per_atom": 35.26, "density_g_per_cm3": 5.57, "formation_energy_eV_per_atom": -0.248, "cohesive_energy_eV_per_atom": 2.71, "band_gap_eV": 0.0, "magnetic_order": "none"}, "structure": {"cell": {"a": 6.558}, "sites": [["In", "4a", 0, 0, 0], ["Sb", "4c", 0.25, 0.25, 0.25]], "relaxed_in": "r²SCAN", "starting_structure": "a measured one from the Crystallography Open Database", "before_relaxation": {"space_group": "F-43m", "cell": {"a": 6.487}, "sites": [["In", "4a", 0, 0, 0], ["Sb", "4c", 0.25, 0.25, 0.25]]}}, "measured": ["Measured at an unlisted temperature: a = 6.478 Å (Wyckoff, Crystal Structures, volume 1, 1963; COD 9008853). The relaxed volume is 3.8% larger.", "The calculation began from the structure of COD 1538815 (Kolm et al., Physical Review 108, 965, 1957)."], "notes_on_the_results": {"notes": ["Relaxed InSb: space group F-43m, 2 atoms in the primitive cell, 35.26 Å³ per atom, 5.57 g/cm³", "Neighbours: In has 4 Sb at 2.84 Å [tetrahedron]. Sb has 4 In at 2.84 Å [tetrahedron].", "Formation energy: −0.248 eV per atom, from tetragonal In (space group I4/mmm) and rhombohedral Sb (space group R-3m).", "Cohesive energy: 2.71 eV per atom, from free atoms. The elements' own are In 2.40, Sb 2.53. These all leave out spin–orbit coupling, which usually lowers a free atom's energy more than a bound one's, and so would probably lower the crystal's cohesive energy by up to about 0.10 eV per atom.", "Magnetism: no moments survive from a start with parallel spins.", "Band gap (r²SCAN): none, or under 0.05 eV, as the valence and conduction bands touch or nearly do. They are at most 0.01 eV apart, and the search goes no further. The density of states at the Fermi level, averaged over about 0.1 eV, is under 0.02 per eV per atom."]}, "run_times": {"this_calculation": ["VASP, r²SCAN single point (2 atoms, 4×4×4 k-mesh, spin-polarised, light settings): 29 s on 4 vCPUs (AMD EPYC).", "The learned potential PET-OMat, finite-difference Hessian to precondition DFT's relaxation, 3 runs (2 atoms): 8 to 10 s each on 4 vCPUs (AMD EPYC), summing to 27 s.", "VASP, r²SCAN relaxation, 3 runs (2 atoms, 3 steps): from 1.9 min (9×9×9 k-mesh) to 3.0 min (12×12×12 k-mesh) on 4 vCPUs (AMD EPYC), summing to 6.9 min.", "VASP, r²SCAN single point with band energies (2 atoms, 9×9×9 k-mesh, bands at 256 k-points): 2.0 min on 4 vCPUs (AMD EPYC).", "Together these used 39 vCPU-minutes."]}}